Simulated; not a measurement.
{"material": "amorphous La₂O₃", "defect": "interstitial Cu", "method": "These results are calculated by density functional theory, in the hybrid HSE06 unless a key names another functional. The film is modelled by 6 periodic cells, with no surface, which were chosen from 9 for a low energy and a wide gap. First the learned potential PET-MAD-S 1.6 quenched them from the melt at about 400 K/ps, with springs to keep hot anions from pairing. r²SCAN then aged each by keeping whichever of over 100 local disturbances lowered it, and r²SCAN+rVV10 relaxed it to zero stress. Plain r²SCAN then relaxed its atoms once more. Each site is a random hollow of a cell. The film only relaxes about the defect, and isn't melted or annealed with it, so an impurity that was there during growth may be bonded otherwise. The search can move the defect by a bond or more, and to another place at each charge. Our plane-wave PAW DFT code relaxed each charge at fixed volume and spin, first in r²SCAN (500 eV) from distorted starts and from the neighbouring charges' structures, and then in HSE06 (450 eV) from the best of those, at Γ. Spin–orbit coupling and zero-point motion are left out. Charged cells have Kumagai and Oba's correction, and vertical levels that of Gake et al., both in our own code, with the film's dielectric constants from perturbation theory in r²SCAN, at Γ in one to three of its cells.", "known_error": "In our tests, mostly on vacancies, H and main-group guests in oxides and nitrides, a site's thermodynamic level in HSE06 moved by 0.05 eV in VASP at the same structures (root mean square), by 0.2 in a cell four times as large, and by 0.2 with 60% more starts, which moved a mean of six sites by 0.1. Most hardly moved, and a few by 1 eV or more. Those starts moved HSE06's vertical levels by 0.4 eV, and formation energies in both HSE06 and r²SCAN by 0.2, apart from two sites in Si₃N₄. Where we compared them, HSE06's gaps of such cells lay from about 1.5 eV under measured ones (SiO₂ and AlN) to about 1 over (Nb₂O₅), so whether a level near an edge is in a real film's gap isn't settled.", "check_against_measurements": "In HSE06, eleven vertical levels in amorphous oxides were 0.9 eV from measured absorption, photoemission and detrapping energies (root mean square), which misses our bar of 0.6, though an absorption also has the attraction that these leave out. The error in a change was 1.2 eV, against 2.1 for predicting none. HSE06's thermodynamic levels in two silicate glasses failed against redox potentials in melts: under 80% of pairs were in order, and changes were worse than predicting none. A melt compensates each charge and these cells don't, and the errors follow the defect's charge, by about 1 eV for each unit.", "definitions": "A level is the Fermi level at which two relaxed charges are equal in energy, whatever barrier lies between them. A vertical level keeps the atoms of its first charge, and has no attraction between electron and hole. Each method's edges are its own highest filled and lowest empty levels of the same cell with nothing added. They can be tail states, and they and the film's own traps can lie on the miscoordinated atoms that a fast quench leaves. U is the level at which a charge gains an electron less that at which it loses one. It is given only at sites where every carrier is on or beside the defect, and the spin on the Cu changes in both steps with no bond between anions made or broken, so its mean needn't be the difference of the mean levels. A carrier counts as spread if under about half of it lies in a sphere of 15 atoms' volume. So small a cell can't hold a shallow, hydrogen-like state. A state with no unpaired electron is spin-restricted. Each method has its own state of each charge, which is the lowest that it found, except that one with a spread carrier has to be 0.7 eV lower to count, and one with a carrier trapped elsewhere 0.5 eV. Charges that weren't tried can be lower, as the film itself can trap further carriers. A bond is any contact within 0.45 Å of the covalent radii's sum that no third atom bridges at over 80°. Formation energies have the Fermi level at the method's own valence edge, and exchange atoms with fcc Cu. They leave out what the glass itself gained, where undoing the defect shows a gain. If the Cu held all the change, its formal valence would be the charge. An atom's spin or share is that in its Voronoi cell.", "charges_tried": ["+3", "+2", "+1", "0", "−1"], "site": "2 of 6", "caution": "Some of these results are doubtful; see the notes after them.", "place_angstrom": [12.9, 3.87, 11.37], "the_host_cells_atoms_by_number_of_bonds_in_r2scan": {"La": {"5": 3, "6": 22, "7": 17}, "O": {"3": 2, "4": 45, "5": 16}}, "structure_before_relaxing_made_from_the_r2scan_host": {"lattice_angstrom": [[12.335, 0.01, 0.877], [-0.002, 11.913, -0.196], [0.878, -0.191, 12.396]], "positions_angstrom": {"La1": [11.72, 5.11, 2.46], "La2": [-0.55, 11.29, 6.89], "La3": [0.9, 1.71, 1.1], "La4": [11.91, 8.24, 10.0], "La5": [2.47, 1.95, 6.88], "La6": [9.35, 4.81, 5.57], "La7": [5.28, 7.83, 4.28], "La8": [2.35, 6.82, 10.93], "La9": [1.89, 8.21, 2.51], "La10": [5.73, 7.85, 12.79], "La11": [8.53, 6.84, 8.87], "La12": [2.26, 8.27, 6.53], "La13": [7.99, 1.18, 5.45], "La14": [11.58, 1.24, 11.37], "La15": [8.39, 9.95, 6.96], "La16": [6.01, 4.24, 5.28], "La17": [12.45, 4.73, 8.74], "La18": [10.78, 10.87, 4.15], "La19": [6.68, 4.96, 1.93], "La20": [8.9, 7.6, 3.57], "La21": [12.09, 2.6, 5.4], "La22": [7.6, 1.67, 12.26], "La23": [9.28, 2.29, 2.24], "La24": [8.81, 10.61, 10.52], "La25": [4.78, 1.64, 3.23], "La26": [5.71, 0.94, 9.25], "La27": [4.99, 11.0, 5.89], "La28": [4.18, 5.23, 8.03], "La29": [11.47, 10.15, 0.89], "La30": [1.86, 11.37, 3.78], "La31": [7.36, 10.86, 2.18], "La32": [6.46, 4.61, 10.71], "La33": [4.02, 11.33, 0.02], "La34": [5.31, 8.68, 8.92], "La35": [8.42, 8.11, 0.33], "La36": [2.36, 10.85, 9.66], "La37": [3.16, 4.82, 1.18], "La38": [2.68, 2.66, 10.33], "La39": [10.42, 4.86, 11.69], "La40": [9.26, 2.66, 8.71], "La41": [11.43, 7.8, 6.16], "La42": [2.6, 4.99, 4.57], "O43": [13.7, 0.99, 9.83], "O44": [10.68, 9.62, 11.58], "O45": [9.04, 0.3, 3.48], "O46": [5.75, 0.48, 1.49], "O47": [4.12, 3.51, 6.28], "O48": [9.9, 0.02, 6.37], "O49": [3.83, 12.54, 10.68], "O50": [4.22, 10.81, 8.15], "O51": [10.41, 9.34, 8.23], "O52": [6.82, 8.51, 2.63], "O53": [7.16, 2.91, 3.63], "O54": [9.44, 6.22, 1.58], "O55": [1.07, 9.84, 7.94], "O56": [4.53, 5.93, 11.65], "O57": [6.68, -0.18, 10.95], "O58": [13.6, 3.72, 6.82], "O59": [6.92, 11.98, 7.09], "O60": [12.28, 0.83, 3.84], "O61": [8.77, 4.7, 9.81], "O62": [4.46, 9.42, 14.0], "O63": [2.85, 0.79, 2.04], "O64": [1.49, 7.08, 4.57], "O65": [8.97, 3.46, 13.06], "O66": [13.6, 8.9, 11.7], "O67": [9.36, 6.72, 6.78], "O68": [0.82, 0.82, 5.74], "O69": [2.44, 3.52, 12.39], "O70": [7.61, 9.08, 9.07], "O71": [3.99, 6.8, 2.36], "O72": [4.2, 6.32, 5.82], "O73": [7.81, 3.28, 6.62], "O74": [9.55, 9.46, 2.18], "O75": [2.21, 4.11, 8.59], "O76": [9.97, 7.04, 10.69], "O77": [10.15, 0.45, 9.63], "O78": [0.04, 12.14, -0.8], "O79": [4.74, 3.26, 9.47], "O80": [6.17, 6.3, 8.95], "O81": [8.75, 0.69, 0.34], "O82": [6.63, 6.41, 0.06], "O83": [4.5, 4.07, 3.35], "O84": [7.11, 6.02, 4.21], "O85": [11.06, 3.02, 0.91], "O86": [7.36, 2.37, 10.06], "O87": [0.24, 6.95, 7.19], "O88": [5.2, 3.7, 0.49], "O89": [6.73, 9.67, 0.01], "O90": [1.15, 6.62, 0.94], "O91": [3.41, 9.48, 4.81], "O92": [10.41, 3.51, 3.92], "O93": [3.61, 9.33, -1.38], "O94": [6.29, -0.03, 4.3], "O95": [11.18, 3.22, 10.17], "O96": [3.25, 7.37, 8.6], "O97": [12.62, 5.98, 11.01], "O98": [12.51, -1.95, 6.03], "O99": [9.59, 9.13, 5.15], "O100": [1.11, 3.88, 2.87], "O101": [6.24, 9.04, 6.2], "O102": [10.73, 3.74, 7.1], "O103": [12.7, 9.93, 2.89], "O104": [10.87, 6.38, 4.28], "O105": [3.54, 0.73, 5.07], "Cu106": [12.9, 3.87, 11.37]}}, "gap_in_hse06_ev": 4.82, "gap_in_r2scan_ev": 3.8, "levels": [{"charges": "+3/+2", "above_valence_edge_in_hse06_ev": 0.52, "below_conduction_edge_in_hse06_ev": 4.31, "above_valence_edge_in_r2scan_ev": 0.31}, {"charges": "+2/+1", "above_valence_edge_in_hse06_ev": 1.62, "below_conduction_edge_in_hse06_ev": 3.2, "above_valence_edge_in_r2scan_ev": 0.81}, {"charges": "+1/0", "above_valence_edge_in_hse06_ev": 3.94, "below_conduction_edge_in_hse06_ev": 0.89, "above_valence_edge_in_r2scan_ev": 3.15, "notes_on_hse06": ["Here a carrier lies mainly on the film's atoms beyond the defect's first neighbours at charge 0, in a trap that the film has anyway or that the defect made."]}, {"charges": "0/−1", "above_valence_edge_in_hse06_ev": 4.13, "below_conduction_edge_in_hse06_ev": 0.7, "above_valence_edge_in_r2scan_ev": 3.49, "notes_on_hse06": ["Here a carrier lies mainly on the film's atoms beyond the defect's first neighbours at charge 0, in a trap that the film has anyway or that the defect made."]}], "vertical_levels": [{"from_charge": "+3", "to_charge": "+2", "above_valence_edge_in_hse06_ev": 2.03, "below_conduction_edge_in_hse06_ev": 2.79}, {"from_charge": "+2", "to_charge": "+1", "above_valence_edge_in_hse06_ev": 3.13, "below_conduction_edge_in_hse06_ev": 1.69}, {"from_charge": "+1", "to_charge": "+2", "above_valence_edge_in_hse06_ev": -0.13, "below_conduction_edge_in_hse06_ev": 4.95, "notes_on_hse06": ["Here it lies within the valence band."]}, {"from_charge": "−1", "to_charge": "0", "above_valence_edge_in_hse06_ev": 2.36, "below_conduction_edge_in_hse06_ev": 2.47}], "u_by_charge_in_hse06_ev": {"+2": 1.11}, "gained_by_the_glass_itself_in_r2scan_ev": 0.07, "states_in_hse06": [{"charge": "+3", "unpaired_electrons": 0, "carriers": "on or beside the defect", "lowest_of_the_charges_tried_at_fermi_levels": "below 0.52 eV", "correction_included_in_hse06_ev": 0.83, "bonds_of_the_added_Cu": "O at 1.80, O at 1.83, O at 1.86, O at 1.91 Å", "other_minima": [{"uncorrected_energy_over_this_in_hse06_ev": 0.07, "unpaired_electrons": 2}], "unpaired_electrons_tried_in_either_method": [0, 2], "starts": {"HSE06": 2, "r²SCAN": 25}, "largest_force_ev_per_angstrom": 0.033, "relaxed_positions_of_atoms_that_moved_over_0.15_angstrom": {"La1": [11.72, 5.41, 1.92], "La3": [1.2, 1.41, 1.27], "La4": [12.2, 8.32, 9.95], "La5": [2.44, 1.88, 7.1], "La6": [9.6, 4.66, 5.1], "La7": [5.41, 7.76, 4.59], "La8": [2.94, 7.58, 11.4], "La10": [6.18, 7.54, 13.25], "La11": [9.01, 6.95, 8.77], "La14": [11.48, 1.27, 11.26], "La16": [6.1, 4.52, 6.33], "La17": [12.02, 4.75, 8.15], "La19": [6.6, 4.6, 2.7], "La20": [8.91, 7.63, 3.37], "La21": [12.38, 2.52, 5.25], "La22": [7.39, 1.76, 12.47], "La23": [9.61, 2.19, 2.17], "La24": [8.63, 10.82, 10.62], "La25": [4.48, 1.66, 3.22], "La26": [6.0, 1.3, 9.0], "La27": [5.01, 11.17, 5.93], "La28": [3.51, 5.33, 8.46], "La29": [11.34, 10.39, 0.84], "La30": [1.86, 11.32, 4.08], "La32": [6.47, 4.82, 10.49], "La33": [4.07, 11.09, -0.05], "La34": [5.53, 8.38, 8.75], "La35": [8.62, 8.23, 0.05], "La36": [2.58, 10.84, 9.48], "La38": [2.74, 2.43, 10.54], "La39": [9.78, 4.8, 11.82], "La42": [2.95, 4.85, 4.73], "O43": [13.56, 0.95, 10.18], "O44": [10.73, 9.71, 11.36], "O46": [5.65, 0.38, 1.55], "O47": [3.94, 3.76, 6.82], "O48": [9.83, -0.24, 6.34], "O49": [3.23, 12.3, 11.41], "O50": [4.0, 12.18, 7.96], "O51": [10.52, 9.0, 8.05], "O52": [6.69, 8.57, 2.78], "O53": [8.16, 3.16, 3.98], "O54": [9.61, 6.46, 1.32], "O55": [1.17, 9.89, 7.82], "O56": [4.79, 6.06, 11.74], "O57": [6.55, 0.03, 10.89], "O60": [12.4, 0.56, 4.04], "O61": [8.77, 4.83, 9.56], "O62": [4.19, 8.73, 13.22], "O63": [2.88, 0.15, 2.24], "O65": [8.88, 3.35, 13.46], "O66": [13.63, 9.23, 11.69], "O67": [10.18, 6.02, 7.03], "O68": [0.76, 0.8, 5.95], "O69": [2.42, 3.25, 12.57], "O70": [7.77, 8.99, 9.12], "O71": [4.51, 6.34, 2.69], "O72": [4.13, 6.46, 6.14], "O73": [7.4, 2.84, 7.21], "O74": [9.42, 9.53, 2.0], "O75": [1.54, 4.09, 8.9], "O76": [10.43, 6.87, 10.58], "O78": [-0.84, 12.71, -0.1], "O79": [4.64, 3.37, 9.73], "O80": [6.03, 6.05, 8.58], "O81": [8.52, 0.71, 0.18], "O82": [6.91, 6.38, -0.24], "O83": [5.18, 3.79, 4.31], "O84": [7.32, 6.03, 4.64], "O85": [10.88, 3.85, 0.24], "O86": [7.49, 2.64, 10.31], "O87": [0.48, 6.9, 7.24], "O88": [5.04, 3.38, 1.36], "O90": [1.45, 6.54, 1.21], "O92": [11.1, 3.55, 3.45], "O93": [3.48, 9.7, -1.96], "O94": [6.27, 0.12, 4.4], "O95": [11.28, 3.43, 10.13], "O96": [3.21, 7.58, 8.77], "O97": [13.52, 5.66, 11.91], "O99": [9.52, 8.93, 5.14], "O100": [2.26, 3.2, 3.06], "O101": [6.1, 9.06, 6.52], "O102": [10.61, 3.23, 6.7], "O103": [12.45, 9.6, 2.74], "O104": [10.78, 6.41, 4.1], "O105": [3.47, 0.82, 5.24], "Cu106": [12.66, 4.29, 11.14]}}, {"charge": "+2", "unpaired_electrons": 1, "carriers": "on or beside the defect", "lowest_of_the_charges_tried_at_fermi_levels": "above 0.52 eV and below 1.62 eV", "correction_included_in_hse06_ev": 0.49, "bonds_of_the_added_Cu": "O at 1.84, O at 1.88, O at 1.91 Å", "atoms_with_most_spin": [{"atom": "Cu106", "spin": 0.67}, {"atom": "O75", "spin": 0.14, "from_the_added_atom_angstrom": 1.9, "bonds": "Cu at 1.91, La at 2.45, La at 2.47, La at 2.57, La at 2.92 Å"}, {"atom": "O97", "spin": 0.11, "from_the_added_atom_angstrom": 1.8, "bonds": "Cu at 1.84, La at 2.37, La at 2.53, La at 2.54 Å"}], "unpaired_electrons_tried_in_either_method": [1], "starts": {"HSE06": 2, "r²SCAN": 18}, "largest_force_ev_per_angstrom": 0.017, "relaxed_positions_of_atoms_that_moved_over_0.15_angstrom": {"La1": [11.62, 5.41, 2.15], "La3": [1.18, 1.58, 1.24], "La4": [12.49, 8.17, 10.04], "La5": [2.41, 1.92, 7.08], "La6": [9.45, 4.69, 5.19], "La7": [5.38, 7.78, 4.53], "La8": [3.06, 7.75, 11.45], "La9": [1.78, 8.36, 2.55], "La10": [6.27, 7.6, 13.2], "La11": [9.16, 7.05, 8.83], "La12": [2.27, 8.37, 6.27], "La14": [11.64, 1.5, 11.1], "La16": [5.86, 4.57, 6.44], "La17": [11.95, 4.68, 8.29], "La19": [6.56, 4.61, 2.75], "La20": [8.86, 7.68, 3.36], "La21": [12.22, 2.5, 5.3], "La22": [7.36, 1.79, 12.48], "La23": [9.59, 2.19, 2.13], "La24": [8.7, 10.83, 10.68], "La25": [4.51, 1.7, 3.23], "La26": [6.02, 1.27, 9.01], "La27": [5.04, 11.21, 5.88], "La28": [3.08, 5.69, 8.35], "La29": [11.33, 10.54, 0.75], "La30": [1.85, 11.41, 4.01], "La32": [6.38, 4.86, 10.38], "La33": [4.02, 11.18, -0.03], "La34": [5.54, 8.43, 8.68], "La35": [8.75, 8.18, 0.04], "La36": [2.65, 10.8, 9.39], "La38": [2.82, 2.44, 10.44], "La39": [9.78, 4.72, 11.71], "La40": [9.1, 2.67, 8.65], "La41": [11.5, 7.68, 6.02], "La42": [2.77, 4.9, 4.75], "O43": [13.58, 0.91, 10.03], "O44": [10.82, 9.6, 11.32], "O46": [5.61, 0.4, 1.56], "O47": [3.71, 3.93, 6.87], "O48": [9.87, -0.24, 6.32], "O49": [3.19, 12.32, 11.38], "O50": [4.04, 12.2, 7.92], "O51": [10.57, 8.94, 7.93], "O52": [6.72, 8.61, 2.76], "O53": [8.1, 3.17, 3.96], "O54": [9.64, 6.45, 1.39], "O55": [1.11, 9.9, 7.81], "O56": [4.84, 6.13, 11.8], "O57": [6.59, 0.05, 10.91], "O58": [13.43, 3.75, 6.81], "O60": [12.37, 0.63, 3.96], "O61": [8.54, 4.95, 9.38], "O62": [4.27, 8.83, 13.31], "O63": [2.85, 0.32, 2.2], "O64": [1.47, 6.98, 4.41], "O65": [8.89, 3.36, 13.44], "O66": [13.72, 9.37, 11.72], "O67": [10.28, 6.01, 7.09], "O68": [0.73, 0.78, 5.92], "O70": [7.82, 9.04, 9.08], "O71": [4.6, 6.37, 2.6], "O72": [3.98, 6.58, 6.0], "O73": [7.2, 2.86, 7.17], "O74": [9.48, 9.55, 1.99], "O75": [1.49, 3.92, 9.01], "O76": [10.65, 6.71, 10.55], "O78": [-0.87, 12.87, -0.17], "O79": [4.75, 3.23, 9.7], "O80": [5.61, 6.09, 8.55], "O81": [8.4, 0.58, 0.39], "O82": [7.01, 6.46, -0.36], "O83": [5.05, 3.86, 4.34], "O84": [7.3, 6.06, 4.65], "O85": [11.0, 4.02, 0.16], "O86": [7.51, 2.7, 10.37], "O87": [0.84, 6.68, 7.31], "O88": [5.01, 3.39, 1.39], "O89": [6.88, 9.65, 0.05], "O90": [1.36, 6.62, 1.12], "O91": [3.55, 9.55, 4.65], "O92": [11.0, 3.58, 3.5], "O93": [3.58, 9.73, -1.91], "O94": [6.27, 0.22, 4.38], "O95": [10.86, 3.37, 9.96], "O96": [3.23, 8.09, 8.49], "O97": [13.89, 6.37, 11.14], "O98": [12.64, -2.1, 5.92], "O99": [9.58, 8.94, 5.11], "O100": [2.09, 3.35, 2.98], "O101": [6.15, 9.1, 6.44], "O102": [10.42, 3.17, 6.68], "O103": [12.47, 9.73, 2.66], "O104": [10.69, 6.38, 4.14], "O105": [3.46, 0.87, 5.22], "Cu106": [13.05, 4.76, 11.42]}}, {"charge": "+1", "unpaired_electrons": 0, "carriers": "on or beside the defect", "lowest_of_the_charges_tried_at_fermi_levels": "above 1.62 eV and below 3.94 eV", "correction_included_in_hse06_ev": 0.19, "bonds_of_the_added_Cu": "O at 1.78, O at 1.83 Å", "other_minima": [{"uncorrected_energy_over_this_in_hse06_ev": 0.09, "unpaired_electrons": 0}], "unpaired_electrons_tried_in_either_method": [0, 2], "starts": {"HSE06": 3, "r²SCAN": 23}, "largest_force_ev_per_angstrom": 0.026, "relaxed_positions_of_atoms_that_moved_over_0.15_angstrom": {"La1": [11.67, 5.35, 1.85], "La3": [1.15, 1.52, 1.18], "La4": [12.11, 8.26, 10.06], "La6": [9.61, 4.57, 5.12], "La7": [5.35, 7.83, 4.54], "La8": [2.83, 7.7, 11.37], "La9": [1.8, 8.17, 2.62], "La10": [6.05, 7.68, 13.25], "La11": [8.76, 6.79, 8.74], "La13": [8.12, 1.22, 5.31], "La14": [11.55, 1.43, 11.14], "La16": [6.16, 4.38, 5.66], "La17": [12.1, 4.68, 8.16], "La18": [10.76, 10.71, 4.11], "La19": [6.83, 4.75, 2.16], "La21": [12.42, 2.49, 5.2], "La22": [7.42, 1.67, 12.31], "La23": [9.65, 2.2, 2.02], "La24": [8.72, 10.7, 10.62], "La25": [4.46, 1.67, 3.15], "La26": [5.81, 1.15, 9.11], "La27": [5.03, 11.2, 5.84], "La28": [3.94, 5.27, 8.24], "La29": [11.27, 10.4, 0.84], "La30": [1.85, 11.28, 3.97], "La31": [7.36, 10.97, 2.07], "La33": [3.95, 11.18, -0.09], "La34": [5.5, 8.49, 8.79], "La35": [8.55, 8.06, 0.15], "La36": [2.47, 10.96, 9.45], "La38": [2.59, 2.68, 10.48], "La39": [10.14, 4.73, 11.63], "La40": [9.15, 2.69, 8.58], "La42": [2.89, 4.91, 4.62], "O43": [13.57, 1.1, 10.03], "O46": [5.58, 0.45, 1.48], "O47": [4.12, 3.62, 6.51], "O48": [9.85, -0.19, 6.3], "O49": [3.29, 12.51, 11.28], "O50": [3.94, 12.06, 7.8], "O51": [10.46, 9.13, 8.03], "O52": [6.62, 8.63, 2.75], "O53": [8.1, 3.24, 3.72], "O56": [4.71, 6.17, 11.77], "O57": [6.52, -0.11, 10.87], "O60": [12.4, 0.54, 3.93], "O61": [8.62, 4.77, 9.73], "O62": [4.05, 8.85, 13.2], "O63": [2.83, 0.26, 2.12], "O64": [1.51, 6.93, 4.63], "O65": [8.94, 3.27, 13.12], "O66": [13.6, 9.44, 11.65], "O67": [10.11, 5.94, 7.08], "O69": [2.31, 3.49, 12.55], "O71": [4.09, 6.7, 2.68], "O72": [4.22, 6.37, 6.03], "O74": [9.39, 9.46, 2.03], "O75": [1.84, 4.18, 8.74], "O76": [10.18, 6.91, 10.53], "O78": [-0.78, 12.66, -0.24], "O79": [4.61, 3.35, 9.66], "O81": [8.42, 0.5, 0.34], "O82": [6.8, 6.29, 0.1], "O83": [5.09, 3.95, 3.7], "O84": [7.24, 6.1, 4.43], "O85": [10.84, 3.55, 0.32], "O87": [0.38, 6.94, 7.28], "O88": [5.16, 3.72, 0.67], "O90": [1.36, 6.52, 1.17], "O92": [11.1, 3.5, 3.45], "O93": [3.36, 9.8, -2.0], "O94": [6.29, 0.22, 4.3], "O95": [11.03, 3.34, 9.84], "O97": [12.88, 6.59, 11.98], "O99": [9.47, 8.95, 5.21], "O100": [2.24, 3.2, 2.96], "O101": [6.1, 9.14, 6.51], "O102": [10.77, 3.22, 6.66], "O103": [12.44, 9.59, 2.75], "O104": [10.76, 6.4, 4.16], "Cu106": [13.49, 5.36, 10.85]}}, {"charge": "0", "unpaired_electrons": 1, "carriers": "some trapped elsewhere in the film", "lowest_of_the_charges_tried_at_fermi_levels": "above 3.94 eV and below 4.13 eV", "bonds_of_the_added_Cu": "O at 1.78, O at 1.84 Å", "atoms_with_most_spin": [{"atom": "La34", "spin": 0.21, "from_the_added_atom_angstrom": 5.5, "bonds": "O at 2.32, O at 2.36, O at 2.39, O at 2.51, O at 2.54 Å"}, {"atom": "La12", "spin": 0.18, "from_the_added_atom_angstrom": 4.6, "bonds": "O at 2.41, O at 2.44, O at 2.44, O at 2.53, O at 2.54, O at 2.64 Å"}, {"atom": "La36", "spin": 0.14, "from_the_added_atom_angstrom": 5.8, "bonds": "O at 2.36, O at 2.40, O at 2.43, O at 2.49, O at 2.49, O at 2.60 Å"}, {"atom": "La27", "spin": 0.14, "from_the_added_atom_angstrom": 8.1, "bonds": "O at 2.38, O at 2.40, O at 2.44, O at 2.45, O at 2.46, O at 2.58 Å"}], "other_minima": [{"uncorrected_energy_over_this_in_hse06_ev": 0.16, "unpaired_electrons": 1}], "unpaired_electrons_tried_in_either_method": [1], "starts": {"HSE06": 3, "r²SCAN": 21}, "largest_force_ev_per_angstrom": 0.039, "relaxed_positions_of_atoms_that_moved_over_0.15_angstrom": {"La1": [11.67, 5.36, 1.83], "La3": [1.17, 1.51, 1.17], "La4": [12.13, 8.25, 10.05], "La6": [9.62, 4.58, 5.1], "La7": [5.37, 7.87, 4.5], "La8": [2.85, 7.68, 11.32], "La10": [6.07, 7.66, 13.2], "La11": [8.78, 6.83, 8.72], "La13": [8.08, 1.21, 5.3], "La14": [11.58, 1.42, 11.13], "La16": [6.16, 4.42, 5.71], "La17": [12.1, 4.7, 8.16], "La19": [6.82, 4.75, 2.18], "La21": [12.43, 2.51, 5.18], "La22": [7.43, 1.68, 12.32], "La23": [9.66, 2.2, 2.01], "La24": [8.71, 10.7, 10.6], "La25": [4.49, 1.65, 3.18], "La26": [5.89, 1.21, 9.08], "La27": [4.98, 11.17, 5.93], "La28": [3.93, 5.27, 8.26], "La29": [11.32, 10.4, 0.81], "La30": [1.85, 11.28, 3.97], "La31": [7.37, 10.97, 2.06], "La32": [6.5, 4.76, 10.73], "La33": [3.97, 11.16, -0.11], "La34": [5.46, 8.49, 8.69], "La35": [8.57, 8.08, 0.14], "La36": [2.56, 10.89, 9.34], "La39": [10.14, 4.73, 11.62], "La40": [9.19, 2.69, 8.57], "La42": [2.92, 4.94, 4.61], "O43": [13.56, 1.05, 10.02], "O44": [10.68, 9.6, 11.43], "O46": [5.59, 0.44, 1.49], "O47": [4.1, 3.67, 6.49], "O48": [9.85, -0.17, 6.28], "O49": [3.28, 12.45, 11.29], "O50": [3.96, 12.32, 7.84], "O51": [10.47, 9.1, 8.01], "O52": [6.67, 8.58, 2.69], "O53": [8.11, 3.23, 3.73], "O56": [4.74, 6.15, 11.75], "O57": [6.54, -0.07, 10.87], "O58": [13.63, 3.82, 6.69], "O60": [12.41, 0.56, 3.92], "O61": [8.66, 4.79, 9.68], "O62": [4.09, 8.85, 13.19], "O63": [2.85, 0.26, 2.12], "O65": [8.95, 3.28, 13.14], "O66": [13.64, 9.43, 11.62], "O67": [10.11, 5.96, 7.06], "O69": [2.35, 3.44, 12.49], "O71": [4.13, 6.66, 2.65], "O72": [4.23, 6.44, 6.05], "O74": [9.43, 9.47, 2.02], "O75": [1.84, 4.11, 8.73], "O76": [10.19, 6.92, 10.53], "O78": [-0.79, 12.67, -0.21], "O79": [4.67, 3.37, 9.67], "O80": [6.17, 6.21, 8.78], "O81": [8.41, 0.5, 0.34], "O82": [6.84, 6.28, 0.06], "O83": [5.13, 3.93, 3.74], "O84": [7.28, 6.09, 4.42], "O85": [10.83, 3.56, 0.31], "O86": [7.44, 2.51, 10.14], "O87": [0.4, 6.93, 7.27], "O88": [5.17, 3.72, 0.69], "O90": [1.38, 6.5, 1.16], "O92": [11.11, 3.51, 3.44], "O93": [3.42, 9.76, -2.01], "O94": [6.27, 0.18, 4.31], "O95": [11.04, 3.34, 9.84], "O96": [3.2, 7.4, 8.79], "O97": [12.9, 6.54, 11.96], "O99": [9.54, 8.95, 5.17], "O100": [2.25, 3.22, 2.95], "O101": [6.25, 9.13, 6.36], "O102": [10.77, 3.23, 6.65], "O103": [12.47, 9.61, 2.73], "O104": [10.77, 6.39, 4.14], "Cu106": [13.5, 5.28, 10.85]}}, {"charge": "−1", "unpaired_electrons": 0, "carriers": "on or beside the defect", "lowest_of_the_charges_tried_at_fermi_levels": "above 4.13 eV", "correction_included_in_hse06_ev": -0.08, "bonds_of_the_added_Cu": "O at 1.92, La at 2.97, La at 3.01, La at 3.30, La at 3.45 Å", "other_minima": [{"uncorrected_energy_over_this_in_hse06_ev": 0.44, "unpaired_electrons": 0, "carriers": "some trapped elsewhere in the film"}], "unpaired_electrons_tried_in_either_method": [0], "starts": {"HSE06": 2, "r²SCAN": 20}, "largest_force_ev_per_angstrom": 0.014, "relaxed_positions_of_atoms_that_moved_over_0.15_angstrom": {"La1": [11.76, 5.34, 2.46], "La7": [5.43, 7.66, 4.57], "La8": [3.04, 7.67, 11.34], "La9": [1.96, 8.34, 2.64], "La10": [6.13, 7.7, 13.35], "La11": [8.57, 6.97, 8.8], "La16": [5.95, 4.13, 5.58], "La19": [6.65, 4.76, 2.19], "La21": [12.23, 2.67, 5.36], "La24": [8.63, 10.71, 10.58], "La25": [4.55, 1.5, 3.15], "La26": [5.8, 1.58, 8.85], "La28": [4.03, 5.19, 8.33], "La29": [11.52, 10.31, 0.82], "La30": [1.69, 11.39, 3.91], "La31": [7.4, 11.0, 2.13], "La32": [6.61, 4.86, 10.82], "La33": [4.05, 11.23, -0.11], "La34": [5.32, 8.68, 8.69], "La35": [8.57, 8.24, 0.32], "La36": [2.3, 10.85, 9.33], "La37": [3.0, 4.75, 0.77], "La39": [10.29, 4.94, 11.66], "La42": [2.67, 5.12, 4.27], "O43": [13.11, 0.73, 9.63], "O47": [4.71, 2.96, 7.05], "O48": [9.77, -0.06, 6.36], "O49": [3.62, 12.84, 8.83], "O50": [3.72, 10.02, 7.53], "O51": [10.34, 9.18, 8.13], "O52": [6.76, 8.61, 2.8], "O53": [7.57, 3.12, 3.82], "O54": [9.81, 6.45, 1.47], "O55": [0.9, 9.74, 7.86], "O56": [4.9, 6.28, 11.86], "O57": [6.48, 0.04, 10.9], "O58": [13.86, 3.77, 6.63], "O59": [6.78, 11.98, 6.99], "O61": [8.83, 4.86, 9.78], "O62": [4.2, 8.96, 13.2], "O63": [2.78, 0.36, 2.12], "O65": [9.03, 3.44, 13.2], "O67": [9.56, 6.44, 6.88], "O69": [3.49, 2.39, 12.45], "O71": [4.2, 6.67, 2.71], "O72": [4.32, 5.95, 5.93], "O73": [7.87, 3.19, 6.77], "O75": [2.11, 3.79, 8.48], "O76": [9.85, 7.21, 10.7], "O77": [9.95, 0.45, 9.62], "O78": [0.34, 12.18, -0.96], "O79": [4.7, 3.62, 9.94], "O81": [8.58, 0.69, 0.43], "O82": [6.94, 6.36, 0.3], "O83": [4.65, 3.8, 3.68], "O84": [7.24, 6.02, 4.38], "O85": [11.3, 2.78, 0.9], "O86": [7.41, 2.63, 10.12], "O88": [5.27, 3.83, 0.63], "O90": [1.39, 6.65, 1.26], "O91": [3.49, 9.36, 4.58], "O92": [10.63, 3.61, 3.85], "O93": [3.27, 9.87, -1.9], "O97": [12.24, 5.85, 10.7], "O100": [1.32, 3.84, 2.57], "O101": [6.26, 9.0, 6.35], "O102": [10.84, 3.61, 7.02], "Cu106": [13.72, 5.21, 11.74]}}], "notes_on_the_results": {"caution": ["This cell began to crystallise in the search, at one charge or more, by the strength of its Bragg reflections. So its levels and bonds needn't be an amorphous film's, and its searched states are given no formation energy."]}}